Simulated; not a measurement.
{"formula": "Bi2ZnB2O7", "space_group": "Pba2", "property": "refractive index and optical absorption", "method": {"name": "r²SCAN by independent particles, moved to HSE06's gap, without excitons, local fields, phonons or spin–orbit coupling", "program": "dft", "known_error": "In our tests on 54 crystals with direct gaps over 1.2 eV, it missed the refractive index measured below the gap by 3% on average, while Abbe numbers were about a quarter too high, and absorption near the edge was often only half the measured."}, "notes": ["If p, d or f levels of Bi form a band edge, spin–orbit coupling mixes them, which can brighten a weak or forbidden transition, though not one that parity forbids, and can shrink the spread between polarisations.", "The onsets share the error of HSE06's gap. In our tests on 56 compounds of Tl, Pb or Bi, HSE06 without spin–orbit coupling missed the measured gap by 0.5 eV on average, and was usually too wide.", "Coordinates of k are in the reciprocal axes of the conventional cell.", "The remaining notes are on the crystal's structure and ground state.", "With spin–orbit coupling a gap in r²SCAN is usually too narrow, so it needn't be nearer the real one than the gap without."], "caution": "Some of these results are doubtful; see the notes after them.", "structure": {"cell": {"a": 10.832, "b": 11.007, "c": 4.903}, "sites": [["Bi", "4c", 0.0155, 0.1873, 0], ["Bi", "4c", 0.1801, 0.5326, -0.0025], ["Zn", "4c", 0.241, 0.2597, 0.5087], ["B", "4c", 0.0151, 0.6271, 0.4552], ["B", "4c", 0.1158, 0.9801, 0.495], ["O", "2a", 0, 0, 0.6196], ["O", "2b", 0, 0.5, 0.3651], ["O", "4c", 0.0214, 0.6411, 0.751], ["O", "4c", 0.086, 0.298, 0.3315], ["O", "4c", 0.1306, 0.672, 0.3134], ["O", "4c", 0.1346, 0.0233, 0.2399], ["O", "4c", 0.198, 0.9157, 0.6429], ["O", "4c", 0.2, 0.175, 0.8421]], "relaxed_in": "r²SCAN", "starting_structure": "a measured one from the Crystallography Open Database"}, "values": {"refractive_index_at_long_wavelengths": 2.04, "electronic_permittivity": 4.16, "refractive_index_at_589_nm": 2.09, "refractive_index_at_589_nm_by_polarisation": {"along a": 2.11, "along b": 2.06, "along c": 2.1}, "birefringence_at_long_wavelengths": 0.039, "birefringence_at_589_nm": 0.043, "abbe_number": 29, "onset_of_direct_absorption_at_1_per_μm_eV": 4.49, "onset_above_band_gap_eV": 0.77, "onset_of_direct_absorption_at_10_per_μm_eV": 5.05, "direct_absorption_at_589_nm_per_μm": 0, "efficiency_of_an_ideal_solar_cell_0.5_μm_thick_by_direct_absorption_percent": 0.0}, "ground_state": {"method": "r²SCAN", "program": "dft", "energy_above_hull_meV_per_atom": 0, "magnetic_order": "none"}, "notes_on_the_results": {"notes": ["Every transition is moved up by 0.80 eV, which makes the least direct gap 3.96 eV, as in HSE06. The band gap in HSE06 is 3.73 eV, and without phonons nothing is absorbed between the two.", "The transition across r²SCAN's least direct gap, at the zone-boundary point k = (0, 0, 0.5), is weak: its Kane energy 2|p|²/m is 0.09 eV, as a mean over polarisations (0.00 along a, 0.00 along b and 0.28 along c). The first transition at that point whose mean Kane energy is 1 eV or more lies 0.95 eV higher.", "Direct absorption that is under 1 per μm, but can still matter in a thick piece, begins at the least direct gap of 3.96 eV.", "Some polarisation reaches 1 per μm at 4.43 eV, and at 4.69 eV all of them do, a spread of 0.26 eV. By axis, it is first reached at 4.65 eV along a, 4.69 eV along b and 4.43 eV along c.", "Up to 11 eV, the mean ε₂, smoothed, has a peak of 6.2 at 7.1 eV.", "Spin–orbit coupling, which is left out, narrows the least direct gap by 0.29 eV, and may move the onsets by as much.", "The remaining notes are on the crystal's structure and ground state.", "The ground state's band edges weren't searched for again with spin–orbit coupling, so its gap with that may be too wide.", "Without spin–orbit coupling, a wide gap in r²SCAN of an oxide of Bi is typically within about 10% of the measured edge of absorption."]}, "run_times": {"this_property": ["HSE06 single point with band energies (48 atoms, 20 k-points, bands at 6 k-points): 51 s on 32 vCPUs (AMD EPYC).", "r²SCAN single point with independent-particle optics, 2 runs (48 atoms, 32 k-points): 34 s (1 k-point for the optics, 72 empty bands) and 9.7 min (131 empty bands) on 16 vCPUs (AMD EPYC).", "Together these used 3.2 vCPU-hours."]}}